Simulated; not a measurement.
{"formula": "Na2MoO4", "space_group": "Fd-3m", "property": "lattice thermal conductivity", "of": {"temperature_K": 300}, "method": {"name": "the phonons' Boltzmann equation with three-phonon, four-phonon and isotope scattering, and wave-like tunnelling between branches, on forces from r²SCAN", "program": "The DFT code, phono3py 4.13 and FourPhonon 1.3, with our own scripts for the force constants", "known_error": "In our test of r²SCAN near 300 K on 44 crystals that are bonded in three dimensions, it lay typically 13% above single crystals' measured values and 50% above polycrystals', and one in ten was off by a factor of 2."}, "notes": ["The conductivity is a mean over directions, for the perfect lattice as it is at 0 K, whether or not that survives to this temperature.", "The force constants were fitted to the forces in 44 randomly displaced supercells, with Born charges found by perturbation theory with r²SCAN.", "The strongest bonds set the cubic forces' share, which says little of a loosely held atom.", "The carriers' medians are weighted by the heat that each mode carries, and that of the free path needn't be the product of the other two. These medians follow whichever modes still carry the heat, so more scattering can raise them.", "Branches are counted from the lowest at each wavevector.", "The phonons' mesh has 729 wavevectors, and a listed mode's share of the heat is that of all its equivalent wavevectors together. The modes nearest Γ also stand for the longer waves that the mesh misses, so their shares, and those of the lowest frequencies, depend on the mesh.", "Tunnelling between branches is in the conductivity, and is left out of the shares of the heat and of the medians.", "The grains' walls are taken to scatter every phonon.", "Wavevectors q are in the reciprocal axes of the conventional cell.", "The remaining notes are on the crystal's structure and ground state.", "In a wide-gap oxide of Ti, V, Nb, Ta, Mo or W, the gap in r²SCAN is typically 0 to 15% below the measured edge of absorption, by our tests."], "caution": "Some of these results are doubtful; see the notes after them.", "values": {"conductivity_W_per_m_K": 2.8, "isotopically_pure_conductivity_W_per_m_K": 2.8, "conductivity_in_100_nm_grains_W_per_m_K": 2.3, "frequency_below_which_heat_is_carried_in_100_nm_grains_cm-1": {"50%": 78, "90%": 353}, "percent_of_heat_by_the_lowest_three_branches_in_100_nm_grains": 61, "lattice_thermal_diffusivity_mm2_per_s": 1.1, "isochoric_heat_capacity_MJ_per_m3_K": 2.43, "heat_carriers": {"median_free_path_nm": 10, "median_speed_km_per_s": 2.6, "median_lifetime_ps": 4.0, "percent_of_heat_capacity_that_carries_half_the_heat": 1.7}, "frequency_below_which_heat_is_carried_cm-1": {"50%": 70, "90%": 277}, "percent_of_heat_by_frequency_cm-1": {"0 to 100": 65, "100 to 200": 21, "200 to 300": 4, "300 to 400": 3, "400 to 500": 0, "500 to 600": 0, "600 to 700": 0, "700 to 800": 0, "800 to 900": 7}, "percent_of_heat_by_branch": {"1": 25, "2": 20, "3": 23, "4": 1, "5": 2, "6": 2, "7 to 42": 28}, "modes_that_carry_the_most_heat": [{"branch": 3, "at": "q = (1/9, 1/9, 1/9)", "equivalent_wavevectors": 8, "frequency_cm-1": 37, "speed_km_per_s": 5.1, "lifetime_ps": 18, "percent_of_heat": 8.7}, {"branch": 1, "at": "q = (1/9, 1/9, 1/9)", "equivalent_wavevectors": 8, "frequency_cm-1": 22, "speed_km_per_s": 3.1, "lifetime_ps": 18, "percent_of_heat": 3.2}, {"branch": 2, "at": "q = (1/9, 1/9, 1/9)", "equivalent_wavevectors": 8, "frequency_cm-1": 22, "speed_km_per_s": 3.1, "lifetime_ps": 18, "percent_of_heat": 3.2}, {"branch": 3, "at": "q = (2/9, 2/9, 0)", "equivalent_wavevectors": 12, "frequency_cm-1": 59, "speed_km_per_s": 4.7, "lifetime_ps": 6.0, "percent_of_heat": 2.7}, {"branch": 1, "at": "q = (2/9, 2/9, 0)", "equivalent_wavevectors": 12, "frequency_cm-1": 33, "speed_km_per_s": 2.9, "lifetime_ps": 15, "percent_of_heat": 2.7}, {"branch": 3, "at": "q = (1/3, 1/9, 1/9)", "equivalent_wavevectors": 24, "frequency_cm-1": 70, "speed_km_per_s": 4.6, "lifetime_ps": 3.1, "percent_of_heat": 2.6}, {"branch": 1, "at": "q = (4/9, 2/9, 0)", "equivalent_wavevectors": 24, "frequency_cm-1": 52, "speed_km_per_s": 2.8, "lifetime_ps": 9.2, "percent_of_heat": 2.4}, {"branch": 1, "at": "q = (2/9, 0, 0)", "equivalent_wavevectors": 6, "frequency_cm-1": 23, "speed_km_per_s": 2.8, "lifetime_ps": 23, "percent_of_heat": 2.4}], "heat_capacity_weighted_anharmonic_linewidth_percent_of_frequency": 2.9, "cubic_forces_at_classical_thermal_displacements_percent_of_harmonic": 16, "four_phonon_percent_of_heat_carrying_phonons_scattering": 13, "tunnelling_percent_of_conductivity": 12}, "structure": {"origin_choice": 2, "cell": {"a": 9.067}, "sites": [["Na", "16c", 0, 0, 0], ["Mo", "8b", 0.375, 0.375, 0.375], ["O", "32e", 0.2621, 0.2621, 0.2621]], "relaxed_in": "r²SCAN", "starting_structure": "a measured one from the Crystallography Open Database"}, "ground_state": {"method": "r²SCAN", "program": "dft", "energy_above_hull_meV_per_atom": 0, "magnetic_order": "none"}, "notes_on_the_results": {"notes": ["The conductivity would be 28% higher without four-phonon scattering, and unchanged in the relaxation-time approximation. The rise without four-phonon scattering is more than those collisions' share suggests, partly since it rests on modes with little other scattering, which are sampled coarsely.", "Our own correction for the longest sound waves, which phono3py's mesh samples poorly, gives 10% of the conductivity.", "Tunnelling isn't calculated again for the mean values without four-phonon scattering, with one isotope of each element and in grains, but is held at 0.34 W/(m K).", "By the fitted force constants, the lowest optical mode at Γ is 120 cm⁻¹, with 69% of its kinetic energy on Mo and 31% on O; and the lowest mode of the waves that double the cell, at L, is 77 cm⁻¹, moving the atoms mostly across the wavevector, with 58% of its kinetic energy on Mo, 32% on O and 11% on Na.", "A separate calculation of its harmonic spectrum, by frozen waves, found no imaginary mode at its own wavevectors."]}, "run_times": {"this_property": ["Drawing of randomly displaced supercells: 1 s on 4 vCPUs (AMD EPYC).", "r²SCAN single point, 16 runs: from 11 s (42 atoms, 4 k-points) to 19 s (56 atoms, 4 k-points) on 4 vCPUs (AMD EPYC), summing to 4.3 min.", "r²SCAN single point, 32 runs: from 8 s (70 atoms, 4 k-points) to 27 s (70 atoms, 12 k-points) on 16 vCPUs, summing to 6.7 min.", "r²SCAN DFPT permittivity and Born charges with their ground state (14 atoms, 4×4×4 k-mesh, further k-points of its own for the field's response): 18 s on 4 vCPUs (AMD EPYC).", "phono3py and FourPhonon, phonon Boltzmann transport with three-phonon scattering and randomly sampled four-phonon processes, after a fit of force constants to given forces (14 atoms, 729 three-phonon q-points): 74 s on 16 vCPUs (Intel Xeon).", "Together these used 2.4 vCPU-hours."]}}